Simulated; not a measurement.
{"formula": "Sc2Zn17", "space_group": "R-3m", "property": "relaxed structure and formation energy", "method": {"name": "r²SCAN", "program": "dft", "known_error": "On alloys and other crystals with few anions or none in our tests, it missed measured formation enthalpies by 0.05 eV per atom and volumes by 1.5% on average. Its competing phases and elements may have used any of our builds. Put on one zero, their energies agreed within 0.13 meV per atom in nine of ten, but about one magnetic run in fifty ended in another state."}, "notes": ["A learned potential took the relaxation's first steps, and DFT finished it. No distortion of lower symmetry was looked for, except any that an order of spins or orbitals brings, so the crystal may be unstable against one.", "The hull is built from a list of measured and predicted phases of these elements, in the same method. Most of those were relaxed by a learned potential and then loosely by DFT, which in a few left the potential's cell as it was.", "In our tests the cohesive energies of 22 transition metals missed by 0.4 eV per atom on average, and a compound carries its elements' errors in proportion.", "The states at the Fermi level are averaged over about 0.1 eV.", "A label such as Zn1 counts that element's sites, in the structure's order.", "The formation energy is relative to hcp Sc (ferromagnetic in r²SCAN, unlike the real metal; the moments lower that metal by about 40 meV per Sc atom) and hcp Zn."], "caution": "Some of these results are doubtful; see the notes after them.", "values": {"formation_energy_eV_per_atom": -0.212, "energy_above_hull_meV_per_atom": 0, "cohesive_energy_eV_per_atom": 1.95, "band_gap_eV": 0.0, "states_at_fermi_level_per_eV_per_atom": 0.23, "unenhanced_sommerfeld_coefficient_mJ_per_K2_per_mol_of_atoms": 0.55, "density_g_per_cm3": 7.05, "volume_Å3_per_atom": 14.89, "magnetic_order": "none", "dimensions_of_bonding": 3, "is_polar": false, "nearest_neighbours_Å": {"Zn–Zn": 2.47, "Sc–Zn": 2.98}, "neighbours": {"Sc": "19 Zn at 2.98 to 3.39 Å", "Zn1": "13 Zn at 2.59 to 2.94 Å and 1 Sc at 2.98 Å", "Zn2": "10 Zn (4 at 2.53, 4 at 2.56 and 2 at 2.66 Å) and 2 Sc at 3.30 Å [icosahedron]", "Zn3": "10 Zn at 2.53 to 2.94 Å and 2 Sc at 3.05 Å", "Zn4": "9 Zn at 2.47 to 2.80 Å and 3 Sc (1 at 3.14, 1 at 3.24 and 1 at 3.39 Å) [distorted icosahedron]"}, "lowest_mixture_of_other_formulas": [{"formula": "Sc3Zn22", "space_group": "I4_1/amd", "share_of_atoms": 0.658, "formation_energy_eV_per_atom": -0.224, "structure_is_by_analogy": true}, {"formula": "ScZn12", "space_group": "I4/mmm", "share_of_atoms": 0.342, "formation_energy_eV_per_atom": -0.163, "structure_is_from": "the Materials Project"}], "energy_above_that_mixture_meV_per_atom": -9}, "structure": {"cell": {"a": 8.725, "c": 12.877}, "sites": [["Sc", "6c", 0, 0, 0.332], ["Zn", "6c", 0, 0, 0.1007], ["Zn", "9d", 0.5, 0, 0.5], ["Zn", "18f", 0.302, 0, 0], ["Zn", "18h", 0.1615, 0.8385, 0.4855]], "relaxed_in": "r²SCAN", "before_relaxation": {"source": "a calculated one from the Alexandria database", "space_group": "R-3m", "cell": {"a": 8.849, "c": 13.071}, "sites": [["Sc", "6c", 0, 0, 0.3326], ["Zn", "6c", 0, 0, 0.101], ["Zn", "9d", 0.5, 0, 0.5], ["Zn", "18f", 0.3027, 0, 0], ["Zn", "18h", 0.1608, 0.8392, 0.4846]]}}, "notes_on_the_results": {"notes": ["Another structure of this formula, one built by analogy with a form of Lu₂Zn₁₇, in space group P6_3/mmc, lies 2 meV per atom above the crystal, which counts as a tie, and has nearly the same volume.", "The relaxed crystal is itself among the listed phases, one built by analogy with a form of Lu₂Zn₁₇.", "No lower state came from starting with parallel or opposed spins.", "Its electrons could fill whole bands, but these overlap the next by at least 0.72 eV."]}, "run_times": {"relaxation_and_ground_state": ["The learned potential PET-MAD, first guess at the structure, which DFT may not use (19 atoms): 15 s on 4 vCPUs (AMD EPYC).", "r²SCAN single point, 7 runs (19 atoms): from 15 s (112 k-points, light settings) to 45 s (112 k-points, spin-polarised, light settings) on 4 vCPUs (AMD EPYC), summing to 3.0 min.", "r²SCAN single point, 5 runs: from 12 s (38 atoms, 4×4×4 k-mesh, spin-polarised, light settings) to 24 s (38 atoms, 64 k-points, spin-polarised, light settings) on 16 vCPUs (AMD EPYC), summing to 93 s.", "r²SCAN relaxation (19 atoms, 175 k-points, 5 steps): 12 s on 16 vCPUs (AMD EPYC).", "r²SCAN single point with band energies (19 atoms, 175 k-points, bands at 98 k-points): 16 s on 16 vCPUs (AMD EPYC).", "Together these used 45 vCPU-minutes."]}}